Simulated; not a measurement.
{"formula": "BaSrCu3AmO7", "space_group": "Pmm2", "property": "magnetic ground state among collinear orders", "method": {"name": "r²SCAN+U (U = 3 eV on Cu)", "program": "dft", "known_error": "It can choose the wrong order, or give one to a crystal that really has none, and on three antiferromagnets of divalent Cu in our tests, r²SCAN with a U made the strongest coupling 1.3 to 1.9 times the measured one."}, "notes": ["The moments are spins alone, and a site's is that within a sphere whose radius is about 0.4 of its atom's shortest bond.", "A label such as Cu2 counts that element's sites, in the structure's order.", "The values with spin–orbit coupling rest on a further run, with no atom moved and the spins started along c. All the others leave it out.", "Nearly all the compounds of Am from which the hull is built are copies of like elements' compounds, so a missing competing phase is likelier than usual.", "A partly filled 5f shell has several states in r²SCAN, and a calculation can end in one that is up to 0.1 eV per atom above the lowest, with another gap and another ranking of the magnetic orders. In our tests against measurement, r²SCAN bound trivalent americium too weakly, by about 0.8 eV for each Am atom, and tetravalent by 0.4. So it can make americium divalent where it really isn't.", "The moments on americium are the spins alone, without the orbital moment. In trivalent americium, the usual kind, the orbital moment cancels the spin, so americium may really have no moment.", "r²SCAN puts the filled 5f levels of americium too high and the empty ones too low, which can close a gap."], "caution": "Some of these results are doubtful; see the notes after them.", "values": {"magnetic_order": "antiferromagnetic", "kind_of_order_is_decided_in_this_method": true, "net_moment_μB_per_formula_unit": 0.0, "site_moments_μB": {"Cu2": [0.6, -0.6], "Cu3": [0.59, -0.59], "Am": [5.08, -5.08]}, "with_spin_orbit": {"sizes_of_spin_moments_μB": {"Cu": {"from": 0.03, "to": 0.6}, "Am": 4.85}}, "without_it_on_the_same_k_points": {"sizes_of_spin_moments_μB": {"Cu": {"from": 0.03, "to": 0.61}, "Am": 5.08}}, "list_of_orders": [{"order": "the ground state's order (spins opposed in half of the Am–Cu2 pairs at 3.25 Å, none of the Cu2–Cu3 pairs at 3.57 Å, all of the Cu2–Cu2 pairs at 3.76 Å, all of the Cu3–Cu3 pairs at 3.76 Å, all of the Cu2–Cu2 pairs at 3.94 Å and all of the Cu2–Cu3 pairs at 8.01 Å)", "energy_meV_per_magnetic_atom": -43}, {"order": "spins opposed in half of the Am–Cu2 pairs at 3.25 Å, none of the Cu2–Cu3 pairs at 3.57 Å, all of the Cu2–Cu2 pairs at 3.76 Å, all of the Cu3–Cu3 pairs at 3.76 Å, all of the Cu2–Cu2 pairs at 3.94 Å and none of the Cu2–Cu3 pairs at 8.01 Å", "energy_meV_per_magnetic_atom": -43}, {"order": "spins opposed in half of the Am–Cu2 pairs at 3.25 Å, all of the Cu2–Cu3 pairs at 3.57 Å, none of the Cu2–Cu2 pairs at 3.76 Å, none of the Cu3–Cu3 pairs at 3.76 Å, all of the Cu2–Cu2 pairs at 3.94 Å and all of the Cu2–Cu3 pairs at 8.01 Å", "energy_meV_per_magnetic_atom": -41}, {"order": "spins opposed in all of the Am–Cu2 pairs at 3.25 Å, none of the Cu2–Cu3 pairs at 3.57 Å, none of the Cu2–Cu2 pairs at 3.76 Å, none of the Cu3–Cu3 pairs at 3.76 Å, none of the Cu2–Cu2 pairs at 3.94 Å and none of the Cu2–Cu3 pairs at 8.01 Å", "energy_meV_per_magnetic_atom": 0}]}, "structure": {"cell": {"a": 3.771, "b": 3.918, "c": 11.576}, "sites": [["Ba", "1a", 0, 0, 0], ["Sr", "1a", 0, 0, 0.3502], ["Cu", "1d", 0.5, 0.5, 0.1785], ["Cu", "1d", 0.5, 0.5, 0.5206], ["Cu", "1d", 0.5, 0.5, 0.8242], ["Am", "1a", 0, 0, 0.6714], ["O", "1b", 0, 0.5, 0.549], ["O", "1b", 0, 0.5, 0.795], ["O", "1c", 0.5, 0, 0.1841], ["O", "1c", 0.5, 0, 0.5462], ["O", "1c", 0.5, 0, 0.7951], ["O", "1d", 0.5, 0.5, 0.0168], ["O", "1d", 0.5, 0.5, 0.3386]], "relaxed_in": "r²SCAN+U (U = 3 eV on Cu)", "starting_structure": "a guess, made by putting other elements into another crystal's structure, with its cell estimated from like compounds, by learned potentials and a fit to DFT's volumes"}, "ground_state": {"method": "r²SCAN+U", "program": "dft", "energy_above_hull_meV_per_atom": 68}, "notes_on_the_results": {"notes": ["By their coarse meshes of k-points, the list's energies can be several meV off.", "One compound that might be among its lowest competing phases, Ba₈Sr₂Cu₁₅Am₅O₃₅ (structure by analogy, space group Pmm2, with 65 atoms in its primitive cell), went uncalculated, so the energy above the hull may be too low.", "Spins are opposed in half of the Am–Cu2 pairs at 3.23 Å and in half of the Am–Cu3 pairs at 3.24 Å. The pairs that O bridges at over 140° are Cu–O–Cu at 3.77 Å (160°) and 3.92 Å (160 to 163°), all opposed.", "This is the lowest state found from 13 collinear starts. The list's distances and energies, per magnetic atom, are from rougher runs with fewer k-points, on the structure relaxed from parallel spins. With the two compared states relaxed and with the full k-points, this state lies 49 meV per magnetic atom below the state that parallel spins led to. Some spins of a parallel start turned over by themselves, so there is no relaxed parallel state to compare with. One of the rougher runs did end with its spins parallel, at +28 on the list's scale. The list leaves out further states, from −41 up. The atoms that count as magnetic here are 2/3 of the Cu and all of the Am.", "The electrons with a U may settle in several states, and this is the lowest that a search found in this cell.", "The crystal comes out as a metal with its U, which suits insulators: a U favours moments, and an order of charges or orbitals that would open a gap can be missed."]}}